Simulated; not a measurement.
{"formula": "C12H8CuN6O7", "space_group": "C2/c", "property": "refractive index and optical absorption", "method": {"name": "r²SCAN+rVV10 by independent particles, moved to HSE06's gap, without excitons, local fields, phonons or spin–orbit coupling", "program": "dft", "known_error": "We have no test on magnets, and in our tests on 54 other crystals with direct gaps over 1.2 eV, it missed the refractive index measured below the gap by 3% on average."}, "notes": ["In a magnet one shift for all transitions is crude, and those within an ion's own shell, which colour many such crystals, are missing. Local fields would lower the index and the absorption most for light polarised perpendicular to its chains.", "The onsets share the error of HSE06's gap. In our tests on nine magnetic oxides of copper, HSE06's gap was always wider than the measured one, by 1.4 eV on average.", "Coordinates of k are in the reciprocal axes of the conventional cell.", "The remaining notes are on the crystal's structure and ground state.", "Without a U, the gap in r²SCAN+rVV10 of a compound with moments on an open d shell can be several times too narrow.", "r²SCAN+rVV10 can choose the wrong magnetic order, or give one to a crystal that really has none."], "caution": "The crystal's structure or ground state is in some doubt; see the notes after the results.", "values": {"refractive_index_at_long_wavelengths": 1.77, "electronic_permittivity": 3.14, "refractive_index_at_589_nm": 1.81, "refractive_index_at_589_nm_by_polarisation": {"at 49° from a": 1.62, "along b": 1.81, "at 27° from c": 2.0}, "birefringence_at_long_wavelengths": 0.341, "birefringence_at_589_nm": 0.373, "abbe_number": 24, "onset_of_direct_absorption_at_1_per_μm_eV": 4.19, "onset_above_band_gap_eV": 0.35, "onset_of_direct_absorption_at_10_per_μm_eV": 4.22, "direct_absorption_at_589_nm_per_μm": 0, "efficiency_of_an_ideal_solar_cell_0.5_μm_thick_by_direct_absorption_percent": 0.0}, "structure": {"cell": {"a": 13.742, "b": 9.064, "c": 12.082, "beta": 112.01}, "sites": [["Cu", "4a", 0, 0, 0], ["C", "8f", 0.0273, 0.2372, 0.1795], ["C", "8f", 0.067, 0.2927, 0.0922], ["C", "8f", 0.1008, 0.2369, 0.9234], ["C", "8f", 0.1125, 0.4313, 0.1016], ["C", "8f", 0.1489, 0.3725, 0.928], ["C", "8f", 0.1552, 0.4709, 0.0185], ["O", "4e", 0, 0.3304, 0.25], ["O", "8f", 0.1427, 0.2177, 0.6881], ["O", "8f", 0.1456, 0.074, 0.5434], ["O", "8f", 0.2203, 0.2912, 0.3601], ["N", "8f", 0.0174, 0.0995, 0.2034], ["N", "8f", 0.0614, 0.1977, 0.0046], ["N", "8f", 0.19, 0.1699, 0.6268], ["H", "8f", 0.0939, 0.157, 0.8541], ["H", "8f", 0.1155, 0.5049, 0.1733], ["H", "8f", 0.1827, 0.3981, 0.8626], ["H", "8f", 0.1945, 0.4243, 0.524]], "relaxed_in": "r²SCAN+rVV10", "starting_structure": "a measured one from the Crystallography Open Database"}, "ground_state": {"method": "r²SCAN+rVV10", "program": "dft", "energy_above_hull_meV_per_atom": 479, "magnetic_order": "ferromagnetic", "kind_of_order_is_decided_in_this_method": false}, "notes_on_the_results": {"notes": ["Every transition is moved up by 1.91 eV, which makes the least direct gap 3.86 eV, as in HSE06. The band gap in HSE06 is 3.83 eV, and without phonons nothing is absorbed between the two.", "The transition across r²SCAN+rVV10's least direct gap, at the zone-boundary point k = (1, 0, 0), is forbidden or nearly so: its Kane energy 2|p|²/m is under 0.01 eV. The first transition at that point whose mean Kane energy is 1 eV or more lies 1.16 eV higher.", "Direct absorption that is under 1 per μm, but can still matter in a thick piece, begins at the least direct gap of 3.86 eV.", "Some polarisation reaches 1 per μm at 4.18 eV, and each has done so by 4.57 eV. But they don't all reach it at once until 5.00 eV.", "Up to 11 eV, the mean ε₂, smoothed by 0.1 eV, has 5 peaks, of which the lowest in energy and the most prominent are 1.2 at 4.3 eV, 3.9 at 5.3 eV, 4.1 at 6.7 eV and 4.2 at 7.7 eV.", "The remaining notes are on the crystal's structure and ground state.", "The magnetic order is undecided, since the lowest states are too close to rank with confidence."]}, "run_times": {"this_property": ["HSE06 single point with band energies (68 atoms, 15 k-points, bands at 5 k-points, spin-polarised): 60 s on 32 vCPUs (AMD EPYC).", "r²SCAN+rVV10 single point with independent-particle optics (68 atoms, 63 k-points, 315 bands, k·p interpolation between the k-points, spin-polarised): 2.6 min on 16 vCPUs (AMD EPYC).", "r²SCAN+rVV10 single point with independent-particle optics (68 atoms, 63 k-points, 1 k-point for the optics, 89 empty bands, spin-polarised): 1.8 min on 16 vCPUs (AMD EPYC).", "Together these used 1.7 vCPU-hours."]}}